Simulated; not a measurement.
{"material": "amorphous SiO₂/largely crystalline HfO₂ with an oxide layer of Ca, at 3.6×10¹⁴ cations/cm²", "family": "thinner and thicker dipole layers between amorphous silica and largely crystalline hafnia", "design": {"dopant": "Ca", "codopant": null, "share": 50, "cations": 4}, "added_cations_1e14_per_cm2": {"Ca": 3.63}, "method": "Learned potentials made this structure. NEP89 quenched the two films, and PET-MAD relaxed them, and then, with every mass set to 25 u, melted the middle of the stack at 5000 K, held it at 3200 K for 4.5 ps, cooled it to 1400 K in 9 ps and then to 100 K, and relaxed it. r²SCAN at 500 eV (PAW, Γ point, dipole correction) then relaxed it for up to 12 steps, towards 0.12 eV/Å. Atoms tagged 0 stayed where the potentials put them, and those tagged 2 moved as one body. The undoped stacks' and crystalline oxides' values were calculated beforehand in the DFT code, with the same PAW files. A threshold shift is the vacuum step of a blank, which is the same stack with a layer of HfO₂, less this stack's. The blank's layer has as many cations as this one. What HSE06 adds to the blank is taken from a blank with eight. No cell was tested for whether bonds still join the silica to the hafnia.", "check_against_measurements": "At this dose the method failed its check. With La, Al and Y, mean shifts from the blank were 0.165 V off, where predicting no shift gives 0.166, though the three came out in the measured order. From the stack with no layer, which wasn't the check's zero, they were 0.05 V off. The measured values were interpolated or scaled from other doses, and the other elements and quantities are unchecked at this one. No measured shift was compared for Ca.", "limits": "There is no silicon channel, gate metal or fixed charge, and the layer was put at the interface by hand. The potentials have no explicit long-range electrostatics. PET-MAD's energies favour large dipoles more than r²SCAN's do, so it probably exaggerates differences between layers. The slab's free faces can set its gap. The melt's height is fixed by an assumed volume for each oxide, which the added thickness mostly repeats.", "note": "This is one small glass. Its step scatters from glass to glass by 0.6 to 1.2 V, depending on the layer, so only the mean of many is a prediction. A state's shares are as the DFT code divides it among the atoms, and another division would give other shares.", "zero_of_the_shifts": "The blank only adds HfO₂ to HfO₂, which should shift nothing, yet its vacuum step lies 0.21 ± 0.05 V from that of the stack with no layer, for an unknown cause. So the zero of these shifts is unsure by about that much, and those from the blank were mostly more negative than the measured ones.", "threshold_shift_of_all_cells_V": {"mean": -0.455, "standard_error": 0.08, "cells": 128, "mean_from_the_stack_with_no_layer": -0.241}, "r2SCAN": {"vacuum_step_hafnia_less_silica_eV": 0.093, "slab_gap_eV": 3.501, "highest_filled_state_shares": {"O": 0.94, "Si": 0.0, "Hf": 0.06, "Ca": 0.0}, "lowest_empty_state_shares": {"O": 0.67, "Si": 0.22, "Hf": 0.02, "Ca": 0.09}, "threshold_shift_V": -1.885, "largest_force_left_eV_per_angstrom": 0.082, "dopants": {"Ca": {"effective_coordination_number": 4.89, "oxygen_bond_angstrom": 2.393, "share_of_its_oxygens_on_Si": 0.83, "share_of_its_oxygens_on_Hf": 0.28}}, "Si_O_Si_bridges": 42, "oxygens_on_one_Si": 12, "O_O_bonds": 0}, "structure_from_the_learned_potentials": {"cell_angstrom": [10.5, 10.5, 28.0], "elements": "O Si O O O O O O O O O O O Si Si Si O O Si Si O O O O Si Si O Si Si O Si O Si O O O O Si O Si Si O O O Si O O O O O Si O O O O O O O Si O Si O Si O O Si Si Si Si O O O O Hf O O O Hf O O O Hf O O Hf O O Hf Hf O O Hf O O O O Hf O O O O Hf Hf O Hf O Hf Hf O Hf O O O Hf O O Hf O O Hf O O O Hf Hf O Hf O O O O Hf Hf O O Hf O O O O O Hf O O Ca O Ca Ca O O Ca O", "tags": "10011000111011110011001000001110011011000111110101101001111000011100110012112122211122112221111112212122222121121222112122112111221221122111222111111111", "positions_angstrom": [[6.464, 1.579, 12.606], [8.002, 7.991, 6.276], [7.133, 3.147, 7.647], [7.922, 6.585, 9.755], [10.102, 2.739, 10.501], [8.863, 3.274, 5.739], [6.727, 7.056, 5.889], [1.797, 2.548, 8.726], [0.314, 8.901, 14.649], [7.451, 4.745, 14.398], [3.558, 5.932, 11.235], [3.029, 1.208, 6.812], [10.3, 0.015, 12.032], [6.685, 0.691, 11.308], [0.409, 3.526, 11.658], [5.008, 8.026, 14.42], [7.755, 9.486, 5.614], [6.931, 1.698, 5.39], [6.225, 5.42, 15.242], [2.9, 8.906, 12.268], [6.109, 5.636, 8.022], [7.339, 0.576, 7.75], [7.044, 1.82, 10.097], [2.779, 5.827, 8.627], [5.842, 5.8, 6.435], [6.678, 1.872, 8.517], [9.803, 2.257, 8.195], [6.895, 0.259, 6.192], [4.654, 9.123, 9.819], [3.878, 8.229, 15.539], [0.288, 7.795, 13.467], [10.271, 7.116, 8.407], [10.006, 3.238, 6.876], [5.912, 1.034, 16.598], [5.559, 4.035, 15.967], [5.298, 10.439, 6.194], [6.414, 6.429, 16.497], [4.644, 4.69, 11.413], [10.113, 4.796, 7.322], [2.876, 5.554, 7.028], [8.895, 7.682, 9.065], [6.021, 5.237, 10.654], [1.471, 2.298, 12.124], [5.383, 10.379, 10.625], [9.259, 9.385, 11.564], [2.415, 10.482, 12.556], [8.03, 8.326, 7.86], [3.731, 3.772, 10.302], [1.516, 6.285, 6.443], [4.269, 8.543, 13.027], [0.981, 0.826, 12.794], [4.183, 9.732, 8.359], [5.088, 3.911, 12.697], [0.881, 2.665, 6.227], [4.234, 6.1, 6.304], [9.398, 8.82, 10.063], [1.647, 7.935, 12.562], [3.289, 8.92, 10.668], [2.672, 5.089, 10.117], [3.01, 3.944, 6.834], [10.464, 6.344, 6.983], [6.355, 4.455, 5.62], [4.367, 0.51, 7.397], [9.87, 3.995, 12.76], [1.013, 0.514, 9.79], [6.338, 6.341, 9.476], [2.219, 2.569, 7.146], [7.271, 3.165, 6.034], [0.356, 1.859, 9.342], [5.516, 7.756, 9.636], [9.401, 7.14, 5.977], [5.075, 1.674, 8.3], [7.07, 4.93, 18.61], [9.176, 10.169, 22.182], [1.42, 9.06, 16.842], [9.558, 5.964, 16.79], [5.675, 8.705, 20.789], [9.199, 5.11, 18.508], [2.176, 0.928, 20.602], [2.176, 3.453, 20.79], [7.426, 0.962, 22.558], [7.208, 9.822, 16.306], [0.359, 2.183, 19.034], [7.781, 10.043, 11.575], [7.425, 7.587, 21.079], [3.924, 6.213, 22.55], [8.735, 0.812, 16.166], [2.194, 1.739, 18.272], [2.176, 10.17, 22.183], [3.927, 9.021, 22.61], [9.174, 0.922, 20.599], [5.504, 0.395, 18.506], [7.597, 7.553, 19.016], [10.255, 10.492, 18.089], [0.471, 1.132, 14.246], [0.244, 6.462, 14.393], [8.997, 1.615, 18.183], [3.926, 0.963, 22.554], [2.176, 8.703, 20.791], [9.484, 8.08, 12.524], [5.676, 6.179, 20.597], [2.36, 5.324, 18.524], [3.926, 2.338, 21.083], [9.176, 3.448, 20.794], [5.676, 4.922, 22.179], [7.423, 3.772, 22.609], [3.924, 7.589, 21.08], [0.212, 0.037, 15.965], [7.425, 9.021, 22.605], [5.863, 6.716, 18.382], [3.518, 10.405, 18.241], [0.427, 3.77, 22.609], [7.122, 2.232, 18.927], [5.677, 10.171, 22.182], [9.177, 8.7, 20.791], [0.423, 6.211, 22.559], [9.196, 8.897, 18.608], [4.32, 2.211, 18.867], [9.179, 6.172, 20.598], [3.292, 8.595, 17.366], [2.17, 6.177, 20.6], [3.926, 3.772, 22.608], [0.522, 4.857, 19.048], [0.361, 7.377, 16.297], [0.425, 7.583, 21.084], [2.455, 3.581, 17.657], [5.714, 3.586, 18.008], [0.151, 7.622, 18.896], [0.426, 9.019, 22.61], [7.425, 6.214, 22.55], [2.08, 6.587, 17.015], [2.175, 4.921, 22.182], [7.424, 2.335, 21.084], [9.089, 3.43, 17.342], [4.503, 5.06, 18.453], [0.426, 2.335, 21.083], [5.676, 3.455, 20.788], [8.979, 8.642, 16.596], [3.915, 7.441, 18.921], [1.667, 1.229, 16.505], [5.678, 0.929, 20.601], [9.176, 4.92, 22.182], [0.424, 0.96, 22.554], [5.62, 8.955, 17.562], [3.018, 1.346, 10.466], [7.594, 10.303, 18.386], [7.529, 3.896, 12.286], [5.437, 2.294, 14.512], [1.267, 4.683, 10.817], [6.299, 8.987, 14.724], [9.6, 4.399, 15.118], [5.382, 6.428, 14.216]]}, "structure_after_r2SCAN": {"cell_angstrom": [10.5, 10.5, 28.0], "elements": "O Si O O O O O O O O O O O Si Si Si O O Si Si O O O O Si Si O Si Si O Si O Si O O O O Si O Si Si O O O Si O O O O O Si O O O O O O O Si O Si O Si O O Si Si Si Si O O O O Hf O O O Hf O O O Hf O O Hf O O Hf Hf O O Hf O O O O Hf O O O O Hf Hf O Hf O Hf Hf O Hf O O O Hf O O Hf O O Hf O O O Hf Hf O Hf O O O O Hf Hf O O Hf O O O O O Hf O O Ca O Ca Ca O O Ca O", "tags": "10011000111011110011001000001110011011000111110101101001111000011100110012112122211122112221111112212122222121121222112122112111221221122111222111111111", "positions_angstrom": [[6.398, 1.646, 12.579], [8.002, 7.991, 6.276], [7.133, 3.147, 7.647], [7.932, 6.572, 9.739], [10.092, 2.758, 10.478], [8.863, 3.274, 5.739], [6.727, 7.056, 5.889], [1.797, 2.548, 8.726], [0.384, 9.087, 14.534], [7.502, 4.988, 14.295], [3.549, 5.979, 11.227], [3.029, 1.208, 6.812], [10.284, 0.086, 11.945], [6.663, 0.731, 11.312], [0.405, 3.589, 11.604], [5.068, 8.234, 14.295], [7.755, 9.486, 5.614], [6.931, 1.698, 5.39], [6.258, 5.651, 15.115], [2.898, 8.993, 12.197], [6.109, 5.636, 8.022], [7.339, 0.576, 7.75], [7.046, 1.834, 10.086], [2.779, 5.827, 8.627], [5.842, 5.8, 6.435], [6.678, 1.872, 8.517], [9.803, 2.257, 8.195], [6.895, 0.259, 6.192], [4.663, 9.138, 9.816], [3.931, 8.469, 15.396], [0.322, 7.919, 13.422], [10.271, 7.116, 8.407], [10.006, 3.238, 6.876], [5.933, 1.296, 16.435], [5.58, 4.288, 15.838], [5.298, 10.439, 6.194], [6.43, 6.684, 16.349], [4.64, 4.749, 11.42], [10.113, 4.796, 7.322], [2.876, 5.554, 7.028], [8.895, 7.682, 9.065], [6.011, 5.262, 10.638], [1.495, 2.368, 12.012], [5.383, 10.405, 10.601], [9.241, 9.438, 11.54], [2.401, 10.567, 12.466], [8.03, 8.326, 7.86], [3.734, 3.806, 10.321], [1.516, 6.285, 6.443], [4.31, 8.712, 12.898], [0.967, 0.91, 12.688], [4.183, 9.732, 8.359], [5.099, 4.018, 12.72], [0.881, 2.665, 6.227], [4.234, 6.1, 6.304], [9.355, 8.851, 10.043], [1.656, 8.015, 12.476], [3.263, 8.967, 10.597], [2.676, 5.118, 10.119], [3.01, 3.944, 6.834], [10.464, 6.344, 6.983], [6.355, 4.455, 5.62], [4.367, 0.51, 7.397], [9.883, 4.088, 12.701], [1.025, 0.51, 9.752], [6.344, 6.356, 9.471], [2.219, 2.569, 7.146], [7.271, 3.165, 6.034], [0.356, 1.862, 9.342], [5.533, 7.775, 9.627], [9.401, 7.14, 5.977], [5.075, 1.674, 8.3], [7.101, 5.246, 18.492], [9.205, 10.512, 22.012], [1.474, 9.353, 16.718], [9.528, 6.288, 16.681], [5.705, 9.048, 20.619], [9.224, 5.449, 18.406], [2.205, 1.271, 20.432], [2.206, 3.796, 20.621], [7.455, 1.305, 22.388], [7.234, 10.104, 16.152], [0.394, 2.5, 18.863], [7.763, 10.092, 11.584], [7.454, 7.93, 20.909], [3.953, 6.556, 22.38], [8.761, 1.124, 16.037], [2.215, 2.032, 18.106], [2.205, 10.513, 22.014], [3.956, 9.364, 22.44], [9.203, 1.266, 20.429], [5.539, 0.702, 18.363], [7.624, 7.87, 18.848], [10.287, 10.795, 17.961], [0.437, 1.304, 14.103], [0.313, 6.615, 14.365], [9.028, 1.93, 18.032], [3.955, 1.306, 22.384], [2.205, 9.046, 20.622], [9.49, 8.15, 12.503], [5.706, 6.522, 20.427], [2.393, 5.601, 18.391], [3.955, 2.681, 20.913], [9.205, 3.791, 20.624], [5.705, 5.265, 22.009], [7.452, 4.116, 22.439], [3.953, 7.932, 20.911], [0.217, 0.271, 15.85], [7.454, 9.364, 22.436], [5.89, 7.027, 18.231], [3.558, 10.721, 18.064], [0.456, 4.113, 22.439], [7.144, 2.534, 18.76], [5.706, 10.514, 22.012], [9.206, 9.043, 20.621], [0.452, 6.554, 22.389], [9.205, 9.216, 18.46], [4.355, 2.522, 18.703], [9.208, 6.515, 20.428], [3.345, 8.9, 17.213], [2.199, 6.52, 20.43], [3.956, 4.115, 22.438], [0.551, 5.161, 18.92], [0.416, 7.634, 16.248], [0.454, 7.926, 20.914], [2.475, 3.876, 17.493], [5.752, 3.902, 17.896], [0.169, 7.926, 18.685], [0.456, 9.362, 22.44], [7.454, 6.557, 22.38], [2.145, 6.871, 16.889], [2.204, 5.264, 22.012], [7.454, 2.678, 20.914], [9.111, 3.754, 17.232], [4.528, 5.37, 18.317], [0.455, 2.678, 20.913], [5.705, 3.798, 20.618], [9.035, 8.985, 16.438], [3.949, 7.772, 18.771], [1.647, 1.515, 16.352], [5.708, 1.272, 20.432], [9.205, 5.263, 22.012], [0.453, 1.303, 22.384], [5.657, 9.251, 17.399], [3.037, 1.353, 10.428], [7.614, 10.605, 18.228], [7.544, 3.963, 12.302], [5.342, 2.461, 14.489], [1.241, 4.739, 10.742], [6.35, 9.207, 14.569], [9.626, 4.654, 15.075], [5.423, 6.638, 14.064]]}, "run_times": ["melt and quench of 2 cells with the learned potential PET-MAD, 64 runs (152 atoms): 1,801 to 5,402 s each on 4 vCPUs (AMD EPYC, Intel Xeon).", "r²SCAN relaxation, 128 runs (152 atoms): 85 to 883 s each on 16 vCPUs (AMD EPYC, Intel Xeon).", "HSE06 single point, 4 runs (152 atoms): 352 to 643 s each on 16 vCPUs (AMD EPYC, Intel Xeon)."]}